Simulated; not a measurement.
{"formula": "PuHfH4", "space_group": "P4/mmm", "property": "relaxed structure and formation energy", "method": {"name": "r²SCAN", "program": "dft", "known_error": "On compounds of Pa to Cm in our tests, with or without rVV10, it missed over 50 measured formation enthalpies by 0.07 to 0.08 eV per atom and 147 volumes by 2.2% on average."}, "notes": ["A learned potential took the relaxation's first steps, and DFT finished it. No distortion of lower symmetry was looked for, except any that an order of spins or orbitals brings, so the crystal may be unstable against one.", "The values with spin–orbit coupling rest on a further run, with no atom moved and the spins started along c. All the others leave it out. With Pa to Cm we haven't tested the coupling's effect on the formation energy against measurement, and it can differ much between functionals and between programs.", "The hull is built from a list of measured and predicted phases of these elements, in the same method. Most of those were relaxed by a learned potential and then loosely by DFT, which in a few left the potential's cell as it was.", "In our tests the cohesive energies of 22 transition metals missed by 0.4 eV per atom on average, and a compound carries its elements' errors in proportion.", "In our tests the cohesive energies of Th to Cm missed by up to 1 eV per atom.", "The density takes Pu's mass number as 244.", "The states at the Fermi level are averaged over about 0.1 eV.", "The formation energy leaves out zero-point energy, which matters with so much hydrogen.", "Our list of phases has no other structure of this formula, so none was compared.", "A partly filled 5f shell has several states in r²SCAN, and a calculation can end in one that is up to 0.1 eV per atom above the lowest, with another gap and another ranking of the magnetic orders. In our tests, r²SCAN's volumes for metals with moments on plutonium ran from 6% too small to 10% too large.", "The moments on plutonium are the spins alone, without the orbital moment, which opposes the spin and is usually as large or larger. The real moments on plutonium, and their order, may be quite different, and in many such metals they vanish. With five 5f electrons plutonium's real moment is about 1 μB at most, and with six it is zero, so a larger spin here doesn't mean a larger real moment.", "Plutonium has no stable isotope, so this crystal is radioactive.", "r²SCAN can give a metal moments that are too large, or that the real one lacks, and can choose the wrong order."], "caution": "Some of these results are doubtful; see the notes after them.", "values": {"formation_energy_eV_per_atom": -0.564, "energy_above_hull_meV_per_atom": 21, "cohesive_energy_eV_per_atom": 3.72, "band_gap_eV": 0.0, "states_at_fermi_level_per_eV_per_atom": 0.25, "unenhanced_sommerfeld_coefficient_mJ_per_K2_per_mol_of_atoms": 0.59, "density_g_per_cm3": 11.42, "volume_Å3_per_atom": 10.34, "magnetic_order": "antiferromagnetic", "kind_of_order_is_decided_in_this_method": true, "net_moment_μB_per_formula_unit": 0.0, "formation_energy_with_spin_orbit_eV_per_atom": -0.56, "band_gap_with_spin_orbit_eV": 0.0, "states_at_fermi_level_with_spin_orbit_per_eV_per_atom": 0.25, "dimensions_of_bonding": 3, "is_polar": false, "nearest_neighbours_Å": {"Hf–H": 2.05, "Pu–H": 2.3}, "neighbours": {"Pu": "8 H at 2.30 Å, 4 Pu at 3.40 Å and 8 Hf at 3.60 Å [distorted PuH₈ cube]", "Hf": "8 H at 2.05 Å, 4 Hf at 3.40 Å and 8 Pu at 3.60 Å [HfH₈ cube]", "H": "2 Hf at 2.05 Å (112° apart) and 2 Pu at 2.30 Å"}, "lowest_mixture_of_other_formulas": [{"formula": "HfH2", "space_group": "I4/mmm", "share_of_atoms": 0.5, "formation_energy_eV_per_atom": -0.534, "structure_is_from": "the Materials Project"}, {"formula": "PuH2", "space_group": "Fm-3m", "share_of_atoms": 0.5, "formation_energy_eV_per_atom": -0.638, "structure_is_from": "the Materials Project"}], "energy_above_that_mixture_meV_per_atom": 21}, "structure": {"cell": {"a": 3.399, "c": 5.369}, "sites": [["Pu", "1a", 0, 0, 0], ["Hf", "1d", 0.5, 0.5, 0.5], ["H", "4i", 0, 0.5, 0.2875]], "relaxed_in": "r²SCAN", "before_relaxation": {"source": "a calculated one from the Alexandria database", "space_group": "P4/mmm", "cell": {"a": 3.355, "c": 5.405}, "sites": [["Pu", "1a", 0, 0, 0], ["Hf", "1d", 0.5, 0.5, 0.5], ["H", "4i", 0, 0.5, 0.2855]]}}, "notes_on_the_results": {"notes": ["Through its 8 H, Pu shares edges with 4 Pu and 8 Hf. Through its 8 H, Hf shares edges with 8 Pu and 4 Hf.", "The formation energy is relative to distorted δ-Pu (not its usual form, antiferromagnetic in r²SCAN, unlike the real metal), hcp Hf and H₂ molecules.", "In its magnetic order, a distortion strains the crystal by up to 0.6% and shifts atoms by up to 0.01 Å, which is averaged out in the structure that is given.", "It has no gap, as the valence and conduction bands overlap, by at least 0.33 eV. DFT can miss strong correlation in the 5f bands of plutonium, so the real states at the Fermi level may be quite different.", "With spin–orbit coupling it has no gap, as the valence and conduction bands overlap by at least 0.19 eV. Without it there is none, as they overlap by at least 0.33 eV. The two overlaps come from different k-points, so a change in them needn't all be the coupling's."]}, "run_times": {"relaxation_and_ground_state": ["The learned potential PET-OMat, first guess at the structure, which DFT may not use (6 atoms): 9 s on 4 vCPUs (Intel Xeon).", "r²SCAN single point, 10 runs (spin-polarised): from 11 s (6 atoms, 150 k-points) to 69 s (12 atoms, 250 k-points, light settings) on 4 vCPUs (Intel Xeon), summing to 5.7 min.", "r²SCAN single point, 2 runs (spin-polarised): 23 s (24 atoms, 128 k-points, light settings) and 23 s (12 atoms, 700 k-points) on 16 vCPUs (Intel Xeon).", "r²SCAN relaxation, 3 runs (spin-polarised): from 25 s (12 atoms, 320 k-points, 6 steps) to 42 s (6 atoms, 640 k-points, 7 steps) on 16 vCPUs, summing to 1.7 min.", "r²SCAN single point with band energies, 4 runs (12 atoms, 700 k-points, spin-polarised): from 13 s (bands at 20 k-points) to 1.7 min (bands at 970 k-points) on 16 vCPUs (Intel Xeon), summing to 3.4 min.", "r²SCAN single point with density of states (12 atoms, 250 k-points, 2,000-point k-mesh for the density of states, spin-polarised): 28 s on 16 vCPUs (Intel Xeon).", "r²SCAN+SOC single point with density of states (12 atoms, 250 k-points, 2,000-point k-mesh for the density of states): 4.2 min on 16 vCPUs (Intel Xeon).", "r²SCAN+SOC single point with band energies (12 atoms, 250 k-points, bands at 15 k-points): 2.2 min on 16 vCPUs (Intel Xeon).", "Together these used 3.8 vCPU-hours."]}}